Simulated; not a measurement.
{"formula": "Ca3Y4Se8", "space_group": "C2/m", "property": "electric field gradients and quadrupole couplings", "method": {"name": "r²SCAN+rVV10", "program": "dft", "known_error": "In our tests on 74 crystals, 83 quadrupole couplings of various elements lay typically 10% from the measured ones, and within 25% four times in five, though small ones can be far off."}, "notes": ["The gradients are for atoms at rest. Vzz is the tensor's principal value of largest size. A coupling is the size of eQVzz/h, for the isotope's tabulated quadrupole moment Q (Stone, IAEA, INDC(NDS)-0833, 2021). A site's number counts its element's sites in the structure's order."], "caution": "Some of these results are doubtful; see the notes after them.", "structure": {"cell": {"a": 11.541, "b": 11.572, "c": 8.157, "beta": 134.68}, "sites": [["Ca", "2a", 0, 0, 0], ["Ca", "4e", 0.25, 0.25, 0], ["Y", "2b", 0, 0.5, 0], ["Y", "2d", 0, 0.5, 0.5], ["Y", "4f", 0.25, 0.25, 0.5], ["Se", "4g", 0, 0.2513, 0], ["Se", "4h", 0, 0.2511, 0.5], ["Se", "4i", 0.2511, 0, 0.5036], ["Se", "4i", 0.2566, 0, 0.0072]], "relaxed_in": "r²SCAN+rVV10", "starting_structure": "a calculated one from the Alexandria database"}, "values": {"sites": {"Ca1": {"Vzz_1e21_V_per_m2": -0.35, "asymmetry": 0.82, "Vzz_axis": "along a (towards a neighbouring Se)", "isotope": "43Ca", "quadrupole_coupling_size_MHz": 0.342, "highest_NQR_line_MHz": 0.068}, "Ca2": {"Vzz_1e21_V_per_m2": 0.47, "asymmetry": 0.64, "Vzz_axis": "along a (towards a neighbouring Se)", "isotope": "43Ca", "quadrupole_coupling_size_MHz": 0.463, "highest_NQR_line_MHz": 0.095}, "Y1": {"Vzz_1e21_V_per_m2": -1.47, "asymmetry": 0.83}, "Y2": {"Vzz_1e21_V_per_m2": -1.44, "asymmetry": 0.92}, "Y3": {"Vzz_1e21_V_per_m2": 1.07, "asymmetry": 0.46}, "Se1": {"Vzz_1e21_V_per_m2": -3.31, "asymmetry": 0.93}, "Se2": {"Vzz_1e21_V_per_m2": 4.01, "asymmetry": 0.32}, "Se3": {"Vzz_1e21_V_per_m2": -3.42, "asymmetry": 0.7}, "Se4": {"Vzz_1e21_V_per_m2": 2.51, "asymmetry": 0.77}}}, "ground_state": {"method": "r²SCAN+rVV10", "program": "dft", "energy_above_hull_meV_per_atom": 21, "magnetic_order": "none"}, "notes_on_the_results": {"notes": ["At Y1, Y2, Y3, Se1, Se2, Se3 and Se4, a coarser mesh of k-points may change the gradient by up to a quarter, or by 0.04 × 10²¹ V/m² where it is small.", "Where the asymmetry is near 1, Vzz's sign and axis say little."]}, "run_times": {"this_property": ["r²SCAN+rVV10 single point with electric field gradients, 2 runs (15 atoms): 32 s (6×6×6 k-mesh) and 48 s (8×8×8 k-mesh) on 16 vCPUs (Intel Xeon)."]}}